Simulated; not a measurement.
{"formula": "FeCuSb4", "space_group": "P2/m", "property": "orbital make-up of the electronic states", "method": {"name": "r²SCAN, with Löwdin's projections of the states", "program": "our DFT code", "known_error": "In our tests on 61 crystals, our DFT code and VASP agreed within 0.05 eV on a centre and 1 point on a share nine times in ten, but another choice of orbitals often changes a share by 10 to 60% of itself, and typically moves a centre by 0.1 eV, or by 0.3 for an early metal's d and 0.7 for a metal's p."}, "notes": ["Our DFT code projects the states on free atoms' orbitals, made orthogonal by Löwdin's method, and our own script averages over energy, so counts and shares are approximate.", "A shell's centre is the mean energy of the middle 80% of its filled states, over all its element's atoms, and its marks are the means around their 10% and 90% points. Its count includes its share of the bonds, so a formally empty shell has one too.", "Energies are from the Fermi level, and states are counted down to −12 eV, or −17 for Sb 5s and Sb 5p. A shell may have gaps between its marks, so its centre is a mean and needn't be a level. Weight in a distant band can pull a mark far out, and the centre too.", "Densities of states are of both spins, and are converged to about 5%, except beside narrow peaks and in dips. Those at the Fermi level are averaged over about 0.1 eV, so beside a steep edge they take in its tail.", "The rest of the states lies in shells that aren't named, such as most elements' outer s, or in no orbital, as between the atoms. Most metals' empty p shells aren't projected on, so their neighbours' counts and shares take in part of that weight.", "These states are calculated without spin–orbit coupling, which would split Sb 5p.", "The remaining notes are on the crystal's structure and ground state.", "r²SCAN puts the magnetic metals Cr, Fe and Co too low in energy beside many of their compounds, so one that has been made can seem unstable, most of all where that element is among its competing phases.", "r²SCAN can give a metal moments that are too large, or that the real one lacks, and can choose the wrong order."], "caution": "The crystal's structure or ground state is in some doubt; see the notes after the results.", "values": {"filled_shells": {"Fe 3d": {"electrons_per_atom": 6.9, "centre_eV": -2.36, "lower_mark_eV": -4.0, "upper_mark_eV": -0.6}, "Cu 3d": {"electrons_per_atom": 9.7, "centre_eV": -3.76, "lower_mark_eV": -4.5, "upper_mark_eV": -2.9}, "Sb 5s": {"electrons_per_atom": 1.8, "centre_eV": -9.35, "lower_mark_eV": -11.5, "upper_mark_eV": -4.5}, "Sb 5p": {"electrons_per_atom": 3.4, "centre_eV": -3.15, "lower_mark_eV": -6.8, "upper_mark_eV": -0.8}}, "states_at_the_fermi_level_per_eV_per_atom": 0.43, "mean_states_per_eV_per_atom_in_ranges_from_the_fermi_level": {"−1.5 to 0 eV": 0.57, "−0.3 to 0 eV": 0.46, "0 to 0.3 eV": 0.45, "0 to 1.5 eV": 0.55}, "shares_at_the_fermi_level_percent": {"Sb 5p": 54, "Fe 3d": 30, "Sb 5s": 7, "Cu 3d": 5, "the rest": 5}, "states_at_the_fermi_level_per_eV_per_atom_of_its_element": {"Fe 3d": 0.76, "Cu 3d": 0.14, "Sb 5s": 0.042, "Sb 5p": 0.34}}, "structure": {"cell": {"a": 5.45, "b": 3.775, "c": 6.485, "beta": 89.76}, "sites": [["Fe", "1a", 0, 0, 0], ["Cu", "1h", 0.5, 0.5, 0.5], ["Sb", "2m", 0.1982, 0, 0.6462], ["Sb", "2n", 0.2867, 0.5, 0.1352]], "relaxed_in": "r²SCAN", "starting_structure": "a calculated one from the Open Quantum Materials Database"}, "ground_state": {"method": "r²SCAN", "program": "our DFT code", "energy_above_hull_meV_per_atom": 91, "magnetic_order": "antiferromagnetic", "kind_of_order_is_decided_in_this_method": false}, "notes_on_the_results": {"notes": ["Within 1.5 eV of the Fermi level the density of states, per eV and atom and averaged over about 0.1 eV, is highest (0.76) at +0.95 eV. Within 1.5 eV of the Fermi level it is lowest (0.43) at the Fermi level.", "The remaining notes are on the crystal's structure and ground state.", "The magnetic order is undecided, since the lowest states are too close to rank with confidence.", "In its magnetic order, a distortion shifts atoms by up to 0.01 Å, which is averaged out in the structure that is given."]}, "run_times": {"this_property": ["Our DFT code, r²SCAN single point with density of states (24 atoms, 210 k-points, 612-point k-mesh for the density of states, spin-polarised): 4.6 min on 16 vCPUs (AMD EPYC)."]}}